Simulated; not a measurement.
{"title": "A matched pair for the selective deposition of W: WF₆, with no inhibitor, on W(110) and on HfO₂", "precursor": "WF₆ [tungsten hexafluoride]", "co-reactant": "H₂ [hydrogen]", "series": ["Selective deposition: each precursor, with no inhibitor, on two surfaces. The first is bare W(110), and the second is amorphous HfO₂ with 6.7 OH per nm²", "Selective deposition: WF₆ [tungsten hexafluoride], with no inhibitor, on two surfaces. The first is bare W(110), and the second is each member in turn"], "method": "Plane-wave PAW DFT, on periodic slabs. Learned potentials quenched any glass and proposed the poses and paths, and r²SCAN+rVV10 refined the lowest, so it gives the structures, bond lengths and charges. The other functionals' energies are single points on those structures, with hybrids only where the slab has a gap. A lower pose or path may exist, and only a few sorts of first reaction were searched.", "known_errors": "Such calculations failed our test of whether they predict a measured selectivity. A kinetic rule, which we fixed beforehand, turned their energies into a call of growth on one surface, on the other, or with no selectivity. It was right for 22 of 50 published cases (44%), where always saying “no selectivity” is right for 25. Of the 25 selective cases it got 6 and had 3 backwards, and it called 9 of the other 25 selective. Where all the functionals agreed it was right for 19 of 38. On 24 further cases it got 11, as does that same guess. This tests the slabs, the energies and that rule together, and says nothing of any one energy's accuracy. The simpler comparisons of rates that are given here weren't tested themselves, and neither they nor the methods' agreement should be read as a forecast of whether or where a film grows. Each surface is one small, ideal patch, which is taken to stay as it is. A rate is that of the most reactive site that was found, however scarce, so a face with few such sites can seem as reactive as one with many. Steps, grain boundaries, dirt, later reactions, the precursor's decomposition in the gas and the growth of nuclei are left out, so a ratio of first steps' rates isn't a film's selectivity. This method's transition states missed our check against measurements: r²SCAN+rVV10 put 18 of 19, mostly of small molecules on silicon and metals, lower against the gas than experiments do, and was off by 0.38 eV on average (76% of their mean size, or 3.7 decades in a rate at 250 °C), and rev-vdW-DF2 by 0.30 eV (59%). A second check judged r²SCAN+rVV10's mean errors by pass marks that we fixed beforehand. Its measurements are mostly of small molecules, and its desorptions mostly of weakly bound ones, near 200 K. The 55 free-energy barriers to desorption from metals were 22% off, mostly too high, which passes, but is no better than guessing one value for all (rev-vdW-DF2 was 30% off, mostly too low, and misses). Without Au and Ag r²SCAN+rVV10's error is 32%, which would miss. The 31 on bare oxides and graphite were 18% off, which passes (rev-vdW-DF2 was 29% off, and misses). The 20 prefactors of desorption were 1.5 decades off, mostly too high, which only just passes, but is no better than guessing one value for all. The 16 free-energy barriers to a first reaction on metals were 26% off, mostly too low, which misses (rev-vdW-DF2 was 26% off, mostly too low, and misses). The 14 free-energy barriers to a layer's decomposition on metals were 51% off, mostly too high, which misses, and is no better than guessing one value for all (rev-vdW-DF2 was 50% off, and misses). The worst was four times too high, in a perfect layer that left its fragments no free site, and 3 more layers gave no value. The 10 chances that a precursor reacts at a collision were 4.2 decades off, too high in 8, which misses, and is no better than guessing one value for all (rev-vdW-DF2 was 4.0 decades off, too high in 8, and misses). About half of those references are our estimates from the dose that saturates a face, whereas the calculation is for its best site. The 12 chances that H₂ or CH₄ reacts at a collision with a metal were 1.6 decades off, too high in 12, which passes (rev-vdW-DF2 was 1.0 decades off, too high in 10, and passes). The 43 full layers' densities were 27% off, which misses. On metals the outcome was right for 42 of 43 molecules that react on heating, and 18 of 27 that leave whole, which misses. Another 5 of its slowest cases hadn't ended. No rate was checked for a precursor of Mo, Ru or Hf, on a native oxide, or for any precursor on a layer.", "definitions": "Energies are electronic ones, in eV, with no zero-point term. A binding energy, a top and a reaction energy count from the surface and the molecule apart, and are negative where they lie lower. A reaction's top is its highest saddle, or what stands in for one, and its products may lie higher still. Its barrier is that top above the whole molecule's bound state, as it's given. No barrier was searched between that state and the gas or a path's start, so the desorption barrier is taken as the binding's size. A reaction's values are those of the site where its path was followed, and its product may lie lower at another. A table of the fastest reaction's rates takes each method's own fastest at each temperature. A star marks what is bound to the surface, and ·H a molecule or ligand that has taken up a hydrogen.", "rates": {"about": "Rates are by transition-state theory, from each named method's energies on r²SCAN+rVV10's structures, with a value for each temperature. The spread is the range of the methods' logarithms. rev-vdW-DF2 and optB88-vdW are close kin, so their agreement shows little. Gases are ideal, with their translation, rigid rotation, symmetry number and spin. Calculated vibrations are r²SCAN+rVV10's harmonic ones, of the whole molecule and of the surface's light atoms that it engages. A small imaginary one counts as real, and any under 50 cm⁻¹ is raised to that. Estimated vibrations come from a rule of ours, which turns a gas's rigid motions into soft vibrations and is fitted to calculated ones, so their prefactors are only typical ones. On 919 calculated states, most of them outside that fit, it misses the free energy's thermal part by 12% on average (about 13-fold in a rate at 280 °C), and by far more with bulky ligands, so it's shifted to match a like calculated state where there is one. Every site is taken to cover 0.2 nm², to match the calculated one, to ignore its neighbours and to trap each molecule that strikes it while it's empty. Desorption follows from that by detailed balance. “At once” marks a constant over kT/h, about 10¹³ s⁻¹, where this theory fails and no spread is given. A reaction's rate is how fast an unreacted site is converted for good, if that were its only reaction. A product can fall back until its by-product leaves, or until a further step uses it up, which is assumed to take a second. Only the time that a site spends unreacted is counted, so a rate can exceed that step's. An H atom that splits off an arriving molecule on a metal is assumed not to return. The rate includes the wait for a molecule, so it can't exceed the collisions, and methods that all reach that limit may still differ on the barrier. Tunnelling, other conformers and a weakly bound molecule's free gliding are left out, so the spread isn't the whole error. These are single steps on an ideal face, and not rates of growth.", "celsius": [250, 400, 550], "pressures_Pa": {"precursor": 10, "co-reactant": 100}}, "surfaces": {"W(110)": {"is": "bare W(110)", "work_function_eV": {"r²SCAN+rVV10": 4.99}}, "HfO₂": {"is": "amorphous HfO₂ with 6.7 OH per nm²", "note": "This is one patch of 1.2 nm² of one glass, whose sites differ from each other and from other patches'.", "slab's_band_edges_from_the_vacuum_eV": {"r²SCAN+rVV10": {"highest_filled": -5.69, "lowest_empty": -1.4}, "HSE06-D3(BJ)": {"highest_filled": -6.39, "lowest_empty": -1.07}}}}, "precursor_on_the_clean_surfaces": {"W(110)": {"cell": "1.13 nm², 64 atoms before the gas, 3×3 k-points and 570 eV", "doubts": ["Some of these results are doubtful; see the notes after them."], "whole_molecule": {"held_by": "3 bonds between its F and the face's W and 3 bonds between its W and the face's W", "shortest_distances_Å": {"its F to the face's W": 2.09, "its W to the face's W": 2.84}, "its_most_stretched_bond": "W–F, by 12%", "bader_charge_of_the_bound_molecule_e": -1.28, "binding_energy_eV": {"r²SCAN+rVV10": -2.19, "rev-vdW-DF2": -1.66, "optB88-vdW": -1.75, "spread": "0.53 eV (24%)"}, "vibrations": "calculated", "desorption": {"log10_prefactor_per_second_at_400_C": 16.7, "log10_rate_constant_per_second": {"r²SCAN+rVV10": [-3.2, 1.3, 4.1], "rev-vdW-DF2": [2.0, 5.3, 7.4], "optB88-vdW": [1.1, 4.6, 6.8], "spread": [5.2, 4.0, 3.3]}}}, "fastest_reaction_by_r²SCAN+rVV10_at_400_C": {"equation": "WF₆ → WF₅* + F* (one of its paths)", "sort": "scission of its W–F bond", "lengths_at_its_top_Å": {"W–F, parting": 2.1}, "bader_charge_of_the_gas's_atoms_at_its_end_e": -2.07, "barrier_eV": {"r²SCAN+rVV10": 0.09, "rev-vdW-DF2": 0.08, "optB88-vdW": 0.1, "spread": "0.02 eV"}, "vibrations": "calculated", "log10_prefactor_per_second_at_400_C": 12.3}, "other_reactions": [{"equation": "WF₆ → WF₅* + F* (one of its paths)", "notes_on_the_results": {"doubts": ["At 400 °C its product mostly falls back."]}}], "notes_on_the_results": {"doubts": ["The search for poses also met a reacted state (WF₆ → WF₄* + F* + F*) at about -4.1 eV in r²SCAN+rVV10, below the bound molecule and every product on the surface that is given. No path to it is given, so the molecule may be held more firmly than these values and rates suggest."]}}, "HfO₂": {"cell": "1.19 nm², 105 atoms before the gas, 1×1 k-points and 570 eV", "doubts": ["Some of these results are doubtful; see the notes after them."], "whole_molecule": {"held_by": "1 bond between its W and the face's O, 2 bonds between its F and the face's Hf and 1 hydrogen bond between its F and the face's H", "shortest_distances_Å": {"its W to the face's O": 1.77, "its F to the face's Hf": 2.14, "its F to the face's H": 1.88}, "its_most_stretched_bond": "W–F, by 15%", "bader_charge_of_the_bound_molecule_e": -0.6, "binding_energy_eV": {"r²SCAN+rVV10": -2.47, "rev-vdW-DF2": -1.96, "optB88-vdW": -2.18, "HSE06-D3(BJ)": -2.37, "ωB97M-V": -2.49, "spread": "0.53 eV (21%)"}, "vibrations": "calculated"}, "fastest_reaction_by_r²SCAN+rVV10_at_400_C": {"equation": "O–H* + WF₆ → O–WF₅* + HF", "doubts": ["Some of these results are doubtful; see the notes after them."], "sort": "exchange of its F with the face's O–H", "lengths_at_its_top_Å": {"O–H, parting": 1.35, "H–F, forming": 1.05, "W–O, forming": 1.79}, "barrier_eV": {"r²SCAN+rVV10": 1.21, "rev-vdW-DF2": 1.01, "optB88-vdW": 1.08, "HSE06-D3(BJ)": 1.05, "ωB97M-V": 1.3, "spread": "0.29 eV (24%)"}, "reaction_energy_with_the_by_product_in_the_gas_eV": {"r²SCAN+rVV10": -0.92, "rev-vdW-DF2": -0.78, "optB88-vdW": -0.89, "HSE06-D3(BJ)": -1.2, "ωB97M-V": -1.0, "spread": "0.42 eV (46%)"}, "desorption_barrier_of_the_by_product_eV": {"r²SCAN+rVV10": 0.76, "rev-vdW-DF2": 0.65, "optB88-vdW": 0.69, "HSE06-D3(BJ)": 0.67, "ωB97M-V": 0.65, "spread": "0.11 eV (14%)"}, "vibrations": "calculated", "log10_prefactor_per_second_at_400_C": 12.8, "notes_on_the_results": {"doubts": ["Another proposed path, which might be lower, came to nothing in DFT."]}}, "other_reactions": [{"equation": "WF₆ → WF₅* + F*", "doubts": ["Some of these results are doubtful; see the notes after them."], "notes_on_the_results": {"doubts": ["At 400 °C its product mostly falls back.", "Its reaction energy is that of a lower form of the product, to which no way was calculated."]}}], "notes_on_the_results": {"doubts": ["The face has rearranged under the bound molecule, in that 2 of its Hf–O and 1 of its O–H bonds parted. The binding includes that, and no barrier to it was searched for."]}}}, "co_reactant_on_the_clean_surface": {"W(110)": {"cell": "1.13 nm², 64 atoms before the gas, 3×3 k-points and 510 eV", "doubts": ["Some of these results are doubtful; see the notes after them."], "whole_molecule": {"held_by": "2 bonds between its H and the face's W", "shortest_distances_Å": {"its H to the face's W": 1.87}, "its_most_stretched_bond": "H–H, by 21%", "bader_charge_of_the_bound_molecule_e": -0.18, "binding_energy_eV": {"r²SCAN+rVV10": -0.57, "rev-vdW-DF2": -0.42, "optB88-vdW": -0.35, "spread": "0.22 eV (39%)"}, "vibrations": "calculated", "desorption": {"log10_prefactor_per_second_at_400_C": 14.6, "log10_rate_constant_per_second": {"r²SCAN+rVV10": [9.7, 10.8, 11.5], "rev-vdW-DF2": [11.1, 11.9, 12.4], "optB88-vdW": [11.8, 12.5, 12.8], "spread": [2.1, 1.7, 1.3]}}}, "fastest_reaction_by_r²SCAN+rVV10_at_400_C": {"equation": "H₂ → H* + H*", "doubts": ["Some of these results are doubtful; see the notes after them."], "sort": "scission of its H–H bond", "lengths_at_its_top_Å": {"H–H, parting": 1.04}, "bader_charge_of_the_gas's_atoms_at_its_end_e": -0.98, "barrier_eV": {"r²SCAN+rVV10": 0.03, "rev-vdW-DF2": 0.04, "optB88-vdW": 0.05, "spread": "0.02 eV"}, "top_eV": {"r²SCAN+rVV10": -0.55, "rev-vdW-DF2": -0.38, "optB88-vdW": -0.3, "spread": "0.25 eV (45%)"}, "reaction_energy_eV": {"r²SCAN+rVV10": -1.77, "rev-vdW-DF2": -1.44, "optB88-vdW": -1.34, "spread": "0.43 eV (24%)"}, "vibrations": "calculated", "log10_prefactor_per_second_at_400_C": 13.0, "notes_on_the_results": {"doubts": ["By r²SCAN+rVV10 at 400 °C its H could return within a second, so its rate holds only if that H is carried off."]}}, "log10_rate_of_the_fastest_reaction_per_site_per_second": {"r²SCAN+rVV10": [6.2, 6.2, 6.1], "rev-vdW-DF2": [6.2, 6.1, 6.0], "optB88-vdW": [6.2, 6.0, 5.8], "spread": [0.0, 0.2, 0.3]}, "notes_on_the_results": {"doubts": ["The bound molecule has a bond far longer than in the gas (H–H, by 21%), so it's only loosely called whole."]}}}, "co_reactant_on_what_the_precursor_leaves_at_250_C": {"HfO₂": {"the_fragment": "It's the product of O–H* + WF₆ → O–WF₅* + HF. The fragment is taken as given. By r²SCAN+rVV10 at 250 °C and 10 Pa it forms at 10^2.0 s⁻¹ for each site. That first reaction has doubts of its own. An atom that is called the face's may be the fragment's.", "cell": "1.19 nm², 110 atoms before the gas, 1×1 k-points and 570 eV", "whole_molecule": {"held_by": "no bond or hydrogen bond, going by distances", "shortest_distances_Å": {"its H to the face's Hf": 2.74}, "bader_charge_of_the_bound_molecule_e": 0.0, "binding_energy_eV": {"r²SCAN+rVV10": -0.14, "rev-vdW-DF2": -0.1, "optB88-vdW": -0.14, "HSE06-D3(BJ)": -0.15, "ωB97M-V": -0.16, "spread": "0.06 eV (43%)"}, "vibrations": "calculated", "desorption": {"log10_rate_constant_per_second": {"r²SCAN+rVV10": ["at once", "at once", 13.2], "rev-vdW-DF2": ["at once", "at once", "at once"], "optB88-vdW": ["at once", "at once", 13.2], "HSE06-D3(BJ)": [13.0, 13.1, 13.1], "ωB97M-V": [12.9, 13.0, 13.0]}}}, "fastest_reaction_by_r²SCAN+rVV10_at_400_C": {"equation": "WF₅* + H₂ → WHF₄* + HF", "sort": "transfer of its hydrogen to the fragment's F", "lengths_at_its_top_Å": {"H–H, parting": 1.01, "H–F, forming": 1.14, "W–H, forming": 1.85}, "barrier_eV": {"r²SCAN+rVV10": 1.63, "rev-vdW-DF2": 1.63, "optB88-vdW": 1.72, "HSE06-D3(BJ)": 1.69, "ωB97M-V": 1.76, "spread": "0.13 eV (8%)"}, "top_eV": {"r²SCAN+rVV10": 1.49, "rev-vdW-DF2": 1.53, "optB88-vdW": 1.58, "HSE06-D3(BJ)": 1.54, "ωB97M-V": 1.6, "spread": "0.11 eV (7%)"}, "reaction_energy_with_the_by_product_in_the_gas_eV": {"r²SCAN+rVV10": 0.79, "rev-vdW-DF2": 0.89, "optB88-vdW": 0.93, "HSE06-D3(BJ)": 0.64, "ωB97M-V": 0.5, "spread": "0.43 eV (54%)"}, "desorption_barrier_of_the_by_product_eV": {"r²SCAN+rVV10": 0.46, "rev-vdW-DF2": 0.34, "optB88-vdW": 0.39, "HSE06-D3(BJ)": 0.31, "ωB97M-V": 0.31, "spread": "0.15 eV (33%)"}, "vibrations": "calculated", "log10_prefactor_per_second_at_400_C": 10.4}, "log10_rate_of_the_fastest_reaction_per_site_per_second": {"r²SCAN+rVV10": [-11.8, -8.5, -6.4], "rev-vdW-DF2": [-12.3, -8.8, -6.7], "optB88-vdW": [-12.7, -9.2, -7.0], "HSE06-D3(BJ)": [-12.4, -8.9, -6.7], "ωB97M-V": [-12.9, -9.4, -7.1], "spread": [1.1, 0.9, 0.7]}}}, "comparison": {"about": "These are calculated steps on ideal slabs, and no forecast of whether or where a film grows, even where the methods agree. A rule that we built on such steps called 22 of 50 published cases of selective deposition rightly (44%), where always saying “no selectivity” gets 25. What follows comes from the same states as the rates above. The precursor's uptake is how often an empty site gains it for at least a second. Where the bound molecule stays that long, every collision is assumed to count, less any that a calculated saddle before that state turns back. Otherwise it's the collisions times the chance of its likeliest reaction that leaves its central atom there. It has a range where a product can fall back or carry that atom off, or where the whole molecule, if it ignored its neighbours, would fill most sites but leaves within a second, as the further step that uses that state up takes a second or no time. Where r²SCAN+rVV10 has a by-product leave within that second, its calculated exit is the further step, and gives no range.", "log10_of_the_precursor's_uptake_on_W(110)_over_that_on_HfO₂": {"r²SCAN+rVV10": [0.0, 0.0, 0.0], "rev-vdW-DF2": [0.0, 0.0, 0.0], "optB88-vdW": [0.0, 0.0, 0.0], "spread": [0.0, 0.0, 0.0]}, "at_400_C": "By r²SCAN+rVV10, on W(110) the precursor is taken up by reacting (WF₆ → WF₅* + F* (one of its paths)), at about 10^4 s⁻¹. On HfO₂ the precursor binds by 2.5 eV and stays, and is assumed to be taken up at every collision, which is an upper limit, as any barrier on its way in is left out. On HfO₂ the face has to rearrange to reach its bound state. Its calculated uptake is within tenfold on the two by all 3 methods. It's over 1 s⁻¹ on both by all 3 methods."}, "run_times": {"about": "Measured hours of all the calculations that this pair draws on, most of which other records share. A card is a GPU.", "programs": ["dft", "dft", "PET-MAD-S 1.6.0", "simple-dftd3 1.7"], "r²SCAN+rVV10": {"core_hours": 929.67}, "rev-vdW-DF2": {"core_hours": 54.36}, "optB88-vdW": {"core_hours": 52.78}, "HSE06-D3(BJ)": {"core_hours": 65.0, "card_hours": 0.01}, "ωB97M-V": {"core_hours": 138.83, "card_hours": 0.02}, "searches, and other runs": {"core_hours": 171.08, "card_hours": 0.11}}}